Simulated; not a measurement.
{"material": "amorphous Ge₂₀As₈Te₇₂", "family": "selector and phase-change alloys", "design": {"base": "Te", "second": "Ge", "second_percent": 20, "third": "As", "third_percent": 8, "fourth": null, "fourth_percent": 0}, "nominal_atomic_percent": {"As": 8.0, "Ge": 20.0, "Te": 72.0}, "method": "A learned potential (a NEP) cooled 6 melts of about 100 atoms (starting temperature 1200 K) at 0.7 K/ps, under 0.3 GPa, and another, PET-MAD, annealed them. r²SCAN+rVV10 then relaxed each glass's atoms and volume at 0 K. The melts were cooled under a load, which was chosen to bring six trial glasses near their measured densities. So fast a quench leaves more disorder than a real glass has, and the composition may really crystallise or unmix. The cells were relaxed in r²SCAN+rVV10 at one k-point, without spin, first by VASP and then more tightly by our DFT code, which moved a cell's atoms by up to 0.22 Å. The density, the neighbours, the spectrum and HSE06's levels are our DFT code's, of the cells as it left them. The moduli, the formation energy and any dielectric constant are VASP's, of the cells as VASP had left them. A cell counts as relaxed if no force is over 0.15 eV/Å. A learned potential proposes how the ions follow a strain or a field, and directions in which it slides are pinned. That can leave one cell's modulus a fifth too high. The moduli are Voigt's averages, an upper bound. Neighbours are counted within 0.4 Å of the sum of their covalent radii but not across four-membered rings, and their means are over the atoms. The mean bond length averages each kind of bond's median. The formation energy is from the elements' crystals and molecules, whose runs had their own cutoff and k-meshes, with no correction. The electrons' responses are plain r²SCAN's. The spectrum is our DFT code's, of independent electrons on a 2×2×2 mesh, with the empty bands raised by HSE06's shift. Tauc's line is fitted where α is 100,000 to 400,000 per cm. The index is at 1550 nm, from that spectrum alone. The index leaves out the defects' absorption, below the Tauc gap or under 0.25 eV in r²SCAN. From that cut up to the foot of the range of Tauc's fit, or to 0.2 eV above the cut if that is higher, ε₂ is capped by a curve of Tauc's form, (1 − cut/E)², which is scaled to meet the spectrum there, so that ε₂ falls to zero with no step. That shape is a choice. The index's standard error holds the cut and the cap still. A nearly gapless cell's index can be a fifth from the others'. The gap between a cell's HSE06 levels is left out where its gap at Γ in r²SCAN+rVV10 is under 0.25 eV, as such a cell may have a lower state with spin. In plain r²SCAN the mean gap of the cells whose HSE06 gaps are given is 0.54 eV at Γ, but 0.42 eV on the spectrum's mesh, so a gap at Γ can overstate a cell's band gap.", "check_against_measurements": {"summary": "Against measurements on chalcogenide films and glasses, this method's mean error, and its root-mean-square error in a change, were: density 3% low and 4% (32 cases, and 1 with no value); Young's modulus 14% low and 20% (32 cases); index 7% high and 11% (18 cases); dielectric constant κ 4% high and 24% (8 cases, and 2 with no value); Tauc gap 22% low and 29% (27 cases). Over amorphous materials of all sorts, they were 1% high and 2% for 50 bond lengths, and 1% high and 13% for 53 coordination numbers. Between like materials the Tauc gap did no better than predicting no change. There were too few cases to judge dielectric constant κ. No formation energy or thermal conductivity was compared. The check didn't have the cap on the spectrum, or our DFT code's relaxation, spectra and levels, so the errors with those are untested.", "properties": {"density": {"bar": "met", "least_change_taken_as_resolved": "10%"}, "Young's modulus": {"bar": "missed, with an error in a change of 20%, against a bar of 13% and 44% for predicting no change", "least_change_taken_as_resolved": "22%"}, "refractive index": {"bar": "missed, with an error in a change of 11%, against a bar of 3.5% and 22% for predicting no change", "least_change_taken_as_resolved": "13%"}, "mean bond length": {"bar": "missed, with an error in a change of 2.7% among films, against a bar of 2% and 22% for predicting no change", "least_change_taken_as_resolved": "4%"}, "mean coordination number": {"bar": "missed, with an error in a change of 13% (15% among films), against a bar of 10% and 69% for predicting no change", "least_change_taken_as_resolved": "17%"}}, "failed": {"Tauc gap, between like materials": "an error in a change of 29%, against a bar of 9% and 24% for predicting no change"}}, "density_g_per_cm3": {"mean": 5.437, "standard_error": 0.021, "cells": 6}, "youngs_modulus_gpa": null, "refractive_index": {"mean": 4.348, "standard_error": 0.078, "cells": 6}, "static_dielectric_constant": {"mean": 23.891, "standard_error": 1.031, "cells": 2}, "tauc_gap_ev": {"mean": 0.667, "standard_error": 0.01, "cells": 6}, "mean_coordination": {"mean": 2.563, "standard_error": 0.01, "cells": 6}, "mean_bond_length_angstrom": {"mean": 2.678, "standard_error": 0.005, "cells": 6}, "formation_energy_ev_per_atom": {"mean": 0.075, "standard_error": 0.002, "cells": 6}, "reuss_lower_bound_on_youngs_modulus_gpa": null, "neighbours": {"As": {"As": {"number": 0.25, "median_distance_angstrom": 2.482}, "Ge": {"number": 0.458, "median_distance_angstrom": 2.488}, "Te": {"number": 2.312, "median_distance_angstrom": 2.652}}, "Ge": {"As": {"number": 0.183, "median_distance_angstrom": 2.488}, "Ge": {"number": 0.083, "median_distance_angstrom": 2.513}, "Te": {"number": 3.492, "median_distance_angstrom": 2.632}}, "Te": {"As": {"number": 0.257, "median_distance_angstrom": 2.652}, "Ge": {"number": 0.97, "median_distance_angstrom": 2.632}, "Te": {"number": 0.954, "median_distance_angstrom": 2.818}}}, "spectrum": {"note": "Near and below the gap it includes the defect states that so fast a quench leaves. There one cell's transition can dominate, and so coarse a mesh can exaggerate it.", "photon_energy_ev": [0.2, 0.7, 1.2, 1.7, 2.2, 2.7, 3.2, 3.7], "epsilon_2": [0.0, 2.259, 7.522, 13.216, 15.662, 15.592, 13.689, 11.863]}, "each_cells_hse06_gap_between_levels_at_gamma_ev": [0.932, null, 0.749, 0.817, 0.949, 0.729], "hse06_shift_of_the_spectrum_ev": 0.318, "each_cells_refractive_index": [4.051, 4.612, 4.298, 4.385, 4.25, 4.479], "notes_on_the_results": {"why_null": "Values of youngs_modulus_gpa and reuss_lower_bound_on_youngs_modulus_gpa that aren't known to be sound are left out.", "remarks": ["Cell 2 gave no response to a field. As VASP had left it, its gap in r²SCAN is under 0.25 eV, which is too narrow for a finite field.", "Cell 3 gave no response to a field. The electrons didn't reach self-consistency.", "HSE06's highest filled and lowest empty levels at Γ may be a defect's.", "HSE06's shift is how much further apart it puts the six levels on each side of the gap, on average, than r²SCAN does.", "Tauc's line is fitted to the cells' mean r²SCAN spectrum of independent electrons, raised by HSE06's shift, where α is 100,000 to 400,000 cm⁻¹.", "The cells that have a spectrum have a mean density of 5.437 g/cm³.", "These cells' mean spectrum absorbs at the index's wavelength (α is about 30,000 cm⁻¹, before any cap), so that figure is the real part.", "The index depends on the place and the shape of its cut. With a linear ramp from 0.2 eV below the cut to 0.2 eV above it, in place of the cap, it would be 4.350."]}, "run_times": ["melt and quench on a learned NEP in LAMMPS, and an anneal on PET-MAD-S 1.6, 6 runs (100 atoms): 1,148 to 1,302 s each on 4 vCPUs (AMD EPYC).", "r²SCAN+rVV10 relaxation in our DFT code, 6 runs (100 atoms): 71 to 150 s each on 8 vCPUs (AMD EPYC).", "r²SCAN optical spectrum and HSE06 levels in our DFT code, 6 runs (100 atoms): 135 to 316 s each on 16 vCPUs (AMD EPYC, Intel Xeon)."]}